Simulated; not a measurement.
{"formula": "VFe14Ge", "space_group": "Cmmm", "property": "orbital make-up of the electronic states", "method": {"name": "r²SCAN, with Löwdin's projections of the states", "program": "our DFT code", "known_error": "In our tests on 61 crystals, our DFT code and VASP agreed within 0.05 eV on a centre and 1 point on a share nine times in ten, but another choice of orbitals often changes a share by 10 to 60% of itself, and typically moves a centre by 0.1 eV, or by 0.3 for an early metal's d and 0.7 for a metal's p."}, "notes": ["Our DFT code projects the states on free atoms' orbitals, made orthogonal by Löwdin's method, and our own script averages over energy, so counts and shares are approximate.", "A shell's centre is the mean energy of the middle 80% of its filled states, over all its element's atoms, and its marks are the means around their 10% and 90% points. Its count includes its share of the bonds, so a formally empty shell has one too.", "Energies are from the Fermi level, and states are counted down to −12 eV, or −17 for V 3d, Ge 4s and Ge 4p. A shell may have gaps between its marks, so its centre is a mean and needn't be a level. Weight in a distant band can pull a mark far out, and the centre too.", "Densities of states are of both spins, and are converged to about 5%, except beside narrow peaks and in dips. Those at the Fermi level are averaged over about 0.1 eV, so beside a steep edge they take in its tail.", "The rest of the states lies in shells that aren't named, such as most elements' outer s, or in no orbital, as between the atoms. Most metals' empty p shells aren't projected on, so their neighbours' counts and shares take in part of that weight.", "The remaining notes are on the crystal's structure and ground state.", "r²SCAN puts the magnetic metals Cr, Fe and Co too low in energy beside many of their compounds, so one that has been made can seem unstable, most of all where that element is among its competing phases.", "r²SCAN can give a metal moments that are too large, or that the real one lacks, and can choose the wrong order."], "structure": {"cell": {"a": 5.797, "b": 8.104, "c": 8.113}, "sites": [["V", "2a", 0, 0, 0], ["Fe", "2c", 0.5, 0, 0.5], ["Fe", "2d", 0, 0, 0.5], ["Fe", "4e", 0.25, 0.25, 0], ["Fe", "4f", 0.25, 0.25, 0.5], ["Fe", "8n", 0, 0.2523, 0.2496], ["Fe", "8o", 0.2465, 0, 0.2546], ["Ge", "2b", 0.5, 0, 0]], "relaxed_in": "r²SCAN", "starting_structure": "a calculated one from the Alexandria database"}, "values": {"filled_shells": {"V 3d": {"electrons_per_atom": 3.9, "centre_eV": -2.69, "lower_mark_eV": -4.6, "upper_mark_eV": -1.1}, "Fe 3d": {"electrons_per_atom": 6.8, "centre_eV": -2.49, "lower_mark_eV": -4.5, "upper_mark_eV": -0.8}, "Ge 4s": {"electrons_per_atom": 1.5, "centre_eV": -10.15, "lower_mark_eV": -11.2, "upper_mark_eV": -4.4}, "Ge 4p": {"electrons_per_atom": 3.4, "centre_eV": -4.62, "lower_mark_eV": -6.8, "upper_mark_eV": -1.4}}, "states_at_the_fermi_level_per_eV_per_atom": 0.56, "mean_states_per_eV_per_atom_in_ranges_from_the_fermi_level": {"−1.5 to 0 eV": 1.17, "−0.3 to 0 eV": 0.55, "0 to 0.3 eV": 0.49, "0 to 1.5 eV": 0.63}, "shares_at_the_fermi_level_percent": {"Fe 3d": 78, "V 3d": 5, "Ge 4p": 2, "the rest": 14}, "states_at_the_fermi_level_per_eV_per_atom_of_its_element": {"V 3d": 0.48, "Fe 3d": 0.5, "Ge 4s": 0.04, "Ge 4p": 0.19}}, "ground_state": {"method": "r²SCAN", "program": "our DFT code", "energy_above_hull_meV_per_atom": 15, "magnetic_order": "ferrimagnetic"}, "notes_on_the_results": {"notes": ["Within 1.5 eV of the Fermi level the density of states, per eV and atom and averaged over about 0.1 eV, is highest (1.71) at −1.20 eV. Within 1.5 eV of the Fermi level it is lowest (0.42) at +0.25 eV."]}, "run_times": {"this_property": ["Our DFT code, r²SCAN single point with density of states (16 atoms, 320 k-points, 1,568-point k-mesh for the density of states, spin-polarised): 3.1 min on 16 vCPUs (Intel Xeon)."]}}